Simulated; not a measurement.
{"material": "P4₃2₁2 Cu₂S(102) on Pnma GeSe(100)", "family": "junctions of semiconductors and insulators", "design": {"substrate": "GeSe", "film": "Cu2S", "fit": 1}, "method": "One abrupt interface between two stoichiometric slabs in vacuum, at 0 K, with the film strained to the substrate. Indices are on the axes of each space group's standard setting. Each crystal was relaxed beforehand in r²SCAN+rVV10 in VASP. The learned potential PET-MAD ranked its faces and endings, and with D3 chose the arrangement, and but for magnetic metals and some other magnets set the film's thinning and inner displacements and each slab's far face, which DFT holds as they are. r²SCAN+rVV10 in our DFT code (PAW, 480 eV, dipole correction) relaxed up to 6 Å on each side of the interface, and the same atoms of each slab alone, for up to three pairs of endings. The values are those of the pair with the highest work of separation less the cost of its two cuts, which is the potential's less what the bare slabs gain in DFT. Band edges are those of the unstrained bulk crystals in HSE06, plus any spin–orbit shift from r²SCAN in VASP, lined up by the atoms' potentials in each slab's middle, and followed to the interface along any field there.", "check_against_measurements": {"summary": "The valence offsets were compared with published measurements on 103 pairs, whatever face was measured, and the conduction offsets on 40, many of them derived from measured gaps. They were 0.91 and 0.93 eV off (root mean square). Half of the valence offsets were within 0.38 eV, but 19 missed by over 1 eV, and the worst by 3.9 eV. Sorted afterwards, those with a face that is said to be made neutral by a partly filled plane, or with a warning of a field, did no better than predicting no change, and those with a gap of over 6 eV were about 1.2 eV off. The work and the dipole are unchecked. About a fifth of the library was added after this comparison: most of its magnets, ordered alloys and semimetals, every crystal of over 24 atoms, and those with Pr, Nd or a noble gas.", "properties": {"valence offset": {"bar": "missed, with a mean error in a change of 0.92 eV, against a bar of 0.35 and 1.76 for predicting no change", "least_change_taken_as_resolved": "0.95 eV"}, "conduction offset": {"bar": "missed, with a mean error in a change of 0.70 eV, against a bar of 0.35 and 1.42 for predicting no change", "least_change_taken_as_resolved": "0.95 eV"}}}, "warnings": ["Nothing tests how far the two crystals would react in time, or whether this interface could be grown. Other faces, endings or oxygen contents can give very different values."], "caution": "Some of these results are doubtful; see the notes after them.", "substrate": {"formula": "GeSe", "space_group": "Pnma", "lattice_lengths_A": [10.904, 3.785, 4.571], "face": "(100)", "cells_in_the_ending": 1, "outer_planes_before_relaxing": "GeSe, GeSe at 2.6 Å", "on_the_relaxed_bare_face": "each element's outermost atom lies at a depth of 0.0 Å for Ge and 0.2 Å for Se", "hse06_gap_eV": 1.33, "r2scan_rvv10_gap_without_spin_orbit_coupling_eV": 1.04, "spin_orbit_coupling_included": true, "bare_ionisation_energy_eV": 4.96, "bare_electron_affinity_eV": 3.63}, "film": {"formula": "Cu2S", "space_group": "P4_32_12", "lattice_lengths_A": [3.968, 3.968, 11.116], "face": "(102)", "cells_in_the_ending": 1, "outer_planes_before_relaxing": "Cu₃, Cu₂S₄ at 1.1 Å, Cu₃ at 2.2 Å", "on_the_relaxed_bare_face": "each element's outermost atom lies at a depth of 0.0 Å for S and 0.4 Å for Cu", "note": "The lattice lengths are the unstrained crystal's, and the bare levels the strained film's.", "hse06_gap_eV": 1.32, "r2scan_rvv10_gap_without_spin_orbit_coupling_eV": 0.51, "spin_orbit_coupling_included": true, "bare_ionisation_energy_eV": 5.89, "bare_electron_affinity_eV": 4.58}, "fit": "1 cell of Cu₂S(102) on 3 of GeSe(100), with [010] along [010], in 51.9 Å² and 144 atoms; the film is strained by +0.4% and −4.6% in the plane and +3.9% along its normal", "values": {"valence_offset_eV": 0.15, "conduction_offset_eV": 0.13, "work_of_separation_J_per_m2": 0.55, "shortest_distance_across_A": 2.36, "interface_dipole_eV": 1.08, "alignment": "between types I and II, as the two conduction edges are nearly level"}, "standard_errors": {}, "definitions": {"valence_offset_eV": "The film's valence edge less the substrate's.", "conduction_offset_eV": "The film's conduction edge less the substrate's.", "work_of_separation_J_per_m2": "The energy to part the interface into two relaxed slabs, with the film still strained.", "shortest_distance_across_A": "The shortest distance between an atom of the substrate and one of the film.", "interface_dipole_eV": "How far joining raises the film's levels against the substrate's, from where a common vacuum level puts them."}, "search": ["the learned potential PET-MAD, with D3's dispersion, relaxed 32 placings, and has a work of separation of 0.60 J/m² for this one", "GeSe ends, before relaxing and in one cell of its face, in GeSe, GeSe at 2.6 Å", "Cu₂S ends, before relaxing and in one cell of its face, in Cu₃, Cu₂S₄ at 1.1 Å, Cu₃ at 2.2 Å", "Cu₂S is chiral, and the search may have laid it in either hand"], "other_endings": [], "bonding": "shortest distance across 2.36 Å (Cu–Ge, the film's atom first); contacts within 1.17 times their covalent radii and 0.7 Å of both atoms' shortest: Cu–Ge 3.9 per nm² at 2.36–2.51 Å, Cu–Se 3.9 per nm² at 2.44–2.62 Å", "structure": {"cell_A": [[3.785, 0.0, 0.0], [0.0, 13.713, 0.0], [0.0, 0.0, 64.0]], "symbols": "Ge Se Se Ge Ge Se Se Ge Ge Se Se Ge Ge Se Se Ge Ge Se Se Ge Ge Se Se Ge Ge Se Se Ge Ge Se Se Ge Ge Se Se Ge Ge Se Se Ge Ge Se Se Ge Ge Se Se Ge Ge Se Se Ge Ge Se Se Ge Ge Se Se Ge Cu Cu Cu S S Cu Cu S S Cu Cu Cu Cu Cu Cu S S Cu Cu S S Cu Cu Cu Cu Cu Cu S S Cu Cu S S Cu Cu Cu Cu Cu Cu S S Cu Cu S S Cu Cu Cu Cu Cu Cu S S Cu Cu S S Cu Cu Cu Cu Cu Cu S S Cu Cu S S Cu Cu Cu Cu Cu Cu S S Cu Cu S S Cu Cu Cu", "substrate_atoms": 60, "positions_from_the_learned_potential_A": [[2.83, 2.82, 7.75], [0.94, 4.54, 7.96], [2.84, 2.26, 10.23], [0.94, 0.55, 10.44], [2.84, 4.04, 13.27], [0.95, 2.34, 13.54], [2.84, 0.05, 15.77], [0.95, 1.75, 16.03], [2.84, 2.82, 18.72], [0.95, 4.52, 18.99], [2.84, 2.23, 21.22], [0.95, 0.53, 21.49], [2.84, 4.04, 24.17], [0.95, 2.34, 24.44], [2.84, 0.05, 26.67], [0.95, 1.75, 26.94], [2.82, 2.94, 29.69], [0.93, 4.59, 30.12], [2.84, 2.13, 32.21], [0.94, 0.44, 32.35], [2.83, 7.39, 7.75], [0.94, 9.11, 7.96], [2.84, 6.83, 10.23], [0.94, 5.12, 10.44], [2.84, 8.61, 13.27], [0.95, 6.91, 13.54], [2.84, 4.62, 15.77], [0.95, 6.33, 16.03], [2.84, 7.39, 18.72], [0.95, 9.09, 18.99], [2.84, 6.81, 21.22], [0.95, 5.1, 21.49], [2.84, 8.61, 24.17], [0.95, 6.91, 24.44], [2.84, 4.62, 26.67], [0.95, 6.33, 26.94], [2.81, 7.34, 29.75], [0.93, 9.04, 29.84], [2.81, 6.83, 32.44], [0.93, 5.13, 32.65], [2.83, 11.96, 7.75], [0.94, 13.68, 7.96], [2.84, 11.4, 10.23], [0.94, 9.69, 10.44], [2.84, 13.18, 13.27], [0.95, 11.48, 13.54], [2.84, 9.19, 15.77], [0.95, 10.9, 16.03], [2.84, 11.96, 18.72], [0.95, 13.66, 18.99], [2.84, 11.38, 21.22], [0.95, 9.67, 21.49], [2.84, 13.18, 24.17], [0.95, 11.48, 24.44], [2.84, 9.19, 26.67], [0.95, 10.9, 26.94], [2.83, 11.9, 29.65], [0.94, 13.64, 29.92], [2.84, 11.37, 32.12], [0.94, 9.65, 32.32], [0.54, 6.36, 55.95], [0.87, 13.0, 55.42], [2.62, 9.64, 55.99], [2.49, 5.03, 55.93], [0.7, 1.53, 55.76], [2.59, 2.83, 55.52], [0.74, 10.51, 54.64], [0.74, 8.55, 56.25], [2.74, 11.88, 55.88], [0.29, 4.54, 54.33], [2.81, 0.56, 54.37], [2.25, 6.38, 54.14], [0.2, 8.15, 54.14], [0.89, 2.13, 53.62], [2.62, 11.79, 53.61], [2.88, 7.58, 52.29], [1.05, 3.96, 52.32], [3.01, 5.26, 52.02], [0.6, 13.12, 52.37], [0.94, 10.84, 52.36], [2.53, 0.76, 52.16], [0.97, 7.01, 51.12], [3.43, 2.6, 51.07], [2.19, 9.4, 50.97], [0.28, 11.34, 50.26], [1.53, 4.42, 50.16], [2.86, 0.03, 50.11], [2.88, 9.9, 48.89], [0.94, 6.31, 48.98], [2.84, 7.62, 48.92], [0.95, 1.72, 48.96], [0.98, 13.15, 48.99], [2.84, 3.02, 48.9], [0.97, 9.32, 47.76], [3.43, 4.91, 47.72], [2.19, 11.72, 47.62], [0.28, 13.66, 46.9], [1.53, 6.73, 46.8], [2.86, 2.34, 46.75], [2.88, 12.22, 45.53], [0.94, 8.63, 45.62], [2.84, 9.93, 45.56], [0.95, 4.03, 45.6], [0.98, 1.75, 45.63], [2.84, 5.34, 45.54], [0.97, 11.64, 44.4], [3.43, 7.23, 44.36], [2.19, 0.32, 44.26], [0.28, 2.26, 43.55], [1.53, 9.05, 43.45], [2.86, 4.66, 43.4], [2.88, 0.82, 42.18], [0.94, 10.94, 42.27], [2.84, 12.25, 42.21], [0.95, 6.35, 42.25], [0.98, 4.07, 42.28], [2.84, 7.65, 42.19], [0.97, 0.24, 41.05], [3.43, 9.54, 41.0], [2.19, 2.63, 40.91], [0.28, 4.57, 40.19], [1.53, 11.36, 40.09], [2.86, 6.97, 40.04], [2.95, 3.07, 38.81], [0.71, 13.17, 38.94], [2.61, 0.82, 39.07], [0.89, 8.64, 38.87], [0.98, 6.37, 38.96], [2.78, 9.91, 38.85], [1.03, 2.41, 37.72], [3.09, 11.73, 37.57], [2.04, 4.83, 37.66], [0.51, 7.04, 36.85], [1.59, 13.69, 36.93], [2.52, 9.13, 36.76], [2.95, 5.3, 35.68], [1.03, 1.87, 35.55], [2.92, 2.61, 34.61], [0.96, 10.98, 35.64], [0.69, 8.76, 35.38], [2.77, 12.34, 35.45], [1.03, 4.24, 35.01], [0.82, 13.43, 34.59], [2.46, 7.35, 34.92]], "relaxed_positions_A": [[2.83, 2.82, 7.75], [0.94, 4.54, 7.96], [2.84, 2.26, 10.23], [0.94, 0.55, 10.44], [2.84, 4.04, 13.27], [0.95, 2.34, 13.54], [2.84, 0.05, 15.77], [0.95, 1.75, 16.03], [2.84, 2.82, 18.72], [0.95, 4.52, 18.99], [2.84, 2.23, 21.22], [0.95, 0.53, 21.49], [2.84, 4.04, 24.17], [0.95, 2.34, 24.44], [2.84, 0.05, 26.67], [0.95, 1.75, 26.94], [2.83, 2.91, 29.67], [0.94, 4.56, 30.11], [2.83, 2.1, 32.17], [0.93, 0.41, 32.34], [2.83, 7.39, 7.75], [0.94, 9.11, 7.96], [2.84, 6.83, 10.23], [0.94, 5.12, 10.44], [2.84, 8.61, 13.27], [0.95, 6.91, 13.54], [2.84, 4.62, 15.77], [0.95, 6.33, 16.03], [2.84, 7.39, 18.72], [0.95, 9.09, 18.99], [2.84, 6.81, 21.22], [0.95, 5.1, 21.49], [2.84, 8.61, 24.17], [0.95, 6.91, 24.44], [2.84, 4.62, 26.67], [0.95, 6.33, 26.94], [2.83, 7.28, 29.76], [0.93, 8.98, 29.84], [2.83, 6.84, 32.42], [0.96, 5.11, 32.69], [2.83, 11.96, 7.75], [0.94, 13.68, 7.96], [2.84, 11.4, 10.23], [0.94, 9.69, 10.44], [2.84, 13.18, 13.27], [0.95, 11.48, 13.54], [2.84, 9.19, 15.77], [0.95, 10.9, 16.03], [2.84, 11.96, 18.72], [0.95, 13.66, 18.99], [2.84, 11.38, 21.22], [0.95, 9.67, 21.49], [2.84, 13.18, 24.17], [0.95, 11.48, 24.44], [2.84, 9.19, 26.67], [0.95, 10.9, 26.94], [2.83, 11.86, 29.65], [0.94, 13.59, 29.9], [2.83, 11.31, 32.11], [0.94, 9.59, 32.33], [0.55, 6.41, 55.97], [0.87, 13.05, 55.43], [2.63, 9.69, 56.0], [2.49, 5.08, 55.95], [0.71, 1.58, 55.78], [2.59, 2.88, 55.53], [0.74, 10.56, 54.65], [0.74, 8.6, 56.26], [2.75, 11.93, 55.9], [0.3, 4.59, 54.34], [2.82, 0.61, 54.39], [2.26, 6.43, 54.15], [0.21, 8.2, 54.16], [0.89, 2.19, 53.64], [2.63, 11.84, 53.62], [2.88, 7.63, 52.3], [1.06, 4.01, 52.33], [3.02, 5.31, 52.04], [0.61, 13.17, 52.39], [0.94, 10.89, 52.38], [2.54, 0.81, 52.18], [0.97, 7.06, 51.13], [3.43, 2.65, 51.09], [2.19, 9.45, 50.99], [0.29, 11.39, 50.27], [1.54, 4.47, 50.17], [2.86, 0.08, 50.12], [2.88, 9.95, 48.9], [0.94, 6.36, 48.99], [2.84, 7.67, 48.93], [0.96, 1.77, 48.97], [0.99, 13.2, 49.0], [2.84, 3.07, 48.91], [0.97, 9.37, 47.77], [3.43, 4.96, 47.73], [2.19, 11.77, 47.63], [0.29, 13.71, 46.92], [1.54, 6.78, 46.82], [2.86, 2.39, 46.77], [2.88, 12.27, 45.55], [0.94, 8.68, 45.64], [2.84, 9.98, 45.58], [0.96, 4.08, 45.62], [0.99, 1.8, 45.65], [2.84, 5.39, 45.56], [0.97, 11.69, 44.42], [3.43, 7.28, 44.37], [2.19, 0.37, 44.28], [0.29, 2.31, 43.56], [1.54, 9.1, 43.46], [2.86, 4.71, 43.41], [2.88, 0.87, 42.19], [0.94, 10.99, 42.28], [2.84, 12.3, 42.22], [0.96, 6.4, 42.26], [0.99, 4.12, 42.29], [2.84, 7.7, 42.2], [0.97, 0.29, 41.06], [3.43, 9.59, 41.02], [2.19, 2.68, 40.92], [0.29, 4.62, 40.21], [1.54, 11.41, 40.11], [2.86, 7.02, 40.06], [2.93, 3.14, 38.83], [0.72, 13.22, 38.96], [2.63, 0.88, 39.08], [0.88, 8.69, 38.85], [0.99, 6.42, 38.95], [2.78, 9.97, 38.85], [0.99, 2.44, 37.73], [3.16, 11.8, 37.57], [2.02, 4.87, 37.61], [0.52, 7.09, 36.84], [1.58, 13.73, 36.96], [2.5, 9.16, 36.76], [2.96, 5.34, 35.65], [1.08, 1.91, 35.56], [2.97, 2.49, 34.57], [0.91, 11.0, 35.58], [0.71, 8.79, 35.31], [2.73, 12.36, 35.44], [1.05, 4.25, 35.05], [0.72, 13.52, 34.61], [2.5, 7.4, 34.95]], "largest_force_eV_per_A": 0.022}, "notes_on_the_results": {"warnings": ["Alone, the slab of Cu₂S has states deep in its gap, as a face that isn't fully reconstructed does. Its bare levels, the dipole and the work may therefore be far from a real surface's, and so may the line-up where the crystals hardly bond.", "The joined cell has rearranged, moving an atom of Cu in Cu₂S by 1.3 Å, and another search could end elsewhere.", "The calculated cell of GeSe differs in shape from its measured one by over 5%, so the fit and the strains may not be the real crystal's.", "Alone, the slab of Cu₂S has rearranged, moving an atom of Cu by 1.7 Å. Its bare levels are that slab's, and the work is measured against it.", "In the joined cell, through much of the slab of Cu₂S, some distances between neighbours have changed by about 0.4 Å beyond any strain, so it may no longer have the structure that is named."]}, "run_times": ["structure search with the learned potential PET-MAD and D3 (144 atoms): 319 s on 16 vCPUs (AMD EPYC).", "r²SCAN+rVV10 potentials and edges of a bulk crystal in our DFT code, 2 runs (8 to 12 atoms): 7 to 11 s each on 16 vCPUs (AMD EPYC, Intel Xeon).", "HSE06 band edges of a bulk crystal in our DFT code, 2 runs (8 to 12 atoms): 10 to 13 s each on 16 vCPUs (AMD EPYC).", "r²SCAN+rVV10 relaxation of a slab in our DFT code, 3 runs (60 to 144 atoms): 144 to 1,742 s each on 16 vCPUs (Intel Xeon).", "r²SCAN+rVV10 single point of a slab in our DFT code, 3 runs (60 to 144 atoms): 53 to 460 s each on 16 vCPUs (Intel Xeon)."]}